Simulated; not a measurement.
{"formula": "C11H21N3", "space_group": "Cc", "property": "refractive index and optical absorption", "method": {"name": "r²SCAN+rVV10 by independent particles, moved to HSE06's gap, without excitons, local fields, phonons or spin–orbit coupling", "program": "dft", "known_error": "In our tests on three crystals of molecules or rare-gas atoms the refractive index was 6 to 9% too high, partly because their relaxed cells are denser than the measured ones."}, "notes": ["The onsets rest on HSE06's gap, which is too narrow in such crystals, and leave out excitons, which lower a real edge and so take back much of that error, or reverse it. In our two tests, that gap lay 0.3 and 0.4 eV above the measured edge of absorption.", "The remaining notes are on the crystal's structure and ground state.", "In a crystal of molecules, the gap in r²SCAN+rVV10 was typically 35 to 45% narrower than by G₀W₀ in our tests."], "structure": {"cell": {"a": 7.376, "b": 16.506, "c": 8.994, "beta": 92.91}, "sites": [["C", "4a", 0, -0.0004, 0], ["C", "4a", 0.0605, 0.4867, 0.6511], ["C", "4a", 0.1097, 0.3438, 0.8987], ["C", "4a", 0.1075, 0.2249, 0.5244], ["C", "4a", 0.1541, 0.1368, 0.2126], ["C", "4a", 0.1891, 0.0367, 1.004], ["C", "4a", 0.2073, 0.0982, 0.8791], ["C", "4a", 0.2058, 0.3167, 0.3169], ["C", "4a", 0.248, 0.2409, 0.4091], ["C", "4a", 0.4272, 0.073, 0.2021], ["C", "4a", 0.4471, 0.1316, 0.3066], ["H", "4a", 0.0204, 0.4512, 0.1765], ["H", "4a", 0.0765, 0.4838, 0.5308], ["H", "4a", 0.0906, 0.3494, 1.018], ["H", "4a", 0.0952, 0.2786, 0.5942], ["H", "4a", 0.0753, 0.3125, 0.2547], ["H", "4a", 0.1064, 0.146, 0.8891], ["H", "4a", 0.1465, 0.2806, 0.8786], ["H", "4a", 0.1494, 0.1739, 0.5952], ["H", "4a", 0.1932, 0.4751, 0.7057], ["H", "4a", 0.1853, 0.0685, 0.7715], ["H", "4a", 0.225, 0.3812, 0.8711], ["H", "4a", 0.202, 0.3689, 0.3913], ["H", "4a", 0.2863, 0.0122, 0.4888], ["H", "4a", 0.3105, 0.3274, 0.2374], ["H", "4a", 0.3425, 0.1254, 0.885], ["H", "4a", 0.3767, 0.2523, 0.4708], ["H", "4a", 0.3981, 0.4532, 0.5067], ["H", "4a", 0.4476, 0.2969, 0.7407], ["H", "4a", 0.4736, 0.2889, 0.9735], ["H", "4a", 0.4841, 0.4576, 0.0923], ["H", "4a", 0.4786, 0.4659, 0.8959], ["N", "4a", 0.2454, 0.0738, 0.1474], ["N", "4a", 0.2784, 0.1701, 0.3159], ["N", "4a", 0.4864, 0.3438, 0.677]], "relaxed_in": "r²SCAN+rVV10", "starting_structure": "a measured one from the Crystallography Open Database"}, "values": {"refractive_index_at_long_wavelengths": 1.65, "electronic_permittivity": 2.71, "refractive_index_at_589_nm": 1.67, "refractive_index_at_589_nm_by_polarisation": {"at 26° from c": 1.63, "along b": 1.66, "at 29° from a": 1.72}, "birefringence_at_long_wavelengths": 0.08, "birefringence_at_589_nm": 0.087, "abbe_number": 37, "onset_of_direct_absorption_at_1_per_μm_eV": 4.73, "onset_above_band_gap_eV": 0.22, "onset_of_direct_absorption_at_10_per_μm_eV": 4.9, "direct_absorption_at_589_nm_per_μm": 0, "efficiency_of_an_ideal_solar_cell_0.5_μm_thick_by_direct_absorption_percent": 0.0}, "ground_state": {"method": "r²SCAN+rVV10", "program": "dft", "energy_above_hull_meV_per_atom": 101, "magnetic_order": "none"}, "notes_on_the_results": {"notes": ["Every transition is moved up by 0.88 eV, which makes the least direct gap 4.51 eV, as in HSE06. That is also its band gap.", "The transition across r²SCAN+rVV10's least direct gap, at Γ, is weak: its Kane energy 2|p|²/m is 0.02 eV, as a mean over polarisations. The first transition at that point whose mean Kane energy is 1 eV or more lies 0.95 eV higher.", "The polarisations' onsets lie close together: their spread, from where one reaches 1 per μm to where all do, is 0.05 eV.", "Up to 12 eV, the mean ε₂, smoothed by 0.1 eV, has peaks of 1.9 at 5.4 eV and 1.7 at 8.1 eV.", "The remaining notes are on the crystal's structure and ground state.", "Its volume ends 7% smaller than in the measured structure from which it began. The calculation leaves out thermal and zero-point expansion."]}, "run_times": {"this_property": ["HSE06 single point with band energies (70 atoms, 12 k-points, bands at 4 k-points): 30 s on 16 vCPUs (AMD EPYC).", "r²SCAN+rVV10 single point with independent-particle optics (70 atoms, 36 k-points, 228 bands, k·p interpolation between the k-points): 42 s on 16 vCPUs (AMD EPYC).", "r²SCAN+rVV10 single point with independent-particle optics (70 atoms, 36 k-points, 1 k-point for the optics, 98 empty bands): 38 s on 16 vCPUs (AMD EPYC).", "Together these used 29 vCPU-minutes."]}}